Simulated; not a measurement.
{"formula": "TlSCN", "space_group": "Pbcm", "property": "infrared spectrum", "method": {"name": "r²SCAN, from the harmonic vibrations at Γ and the Born charges", "program": "dft", "known_error": "In our tests of r²SCAN on 200 measured infrared and Raman lines of 41 crystals, half of the frequencies were within 1.6% and nine in ten within 7%, soft ones worst, but no intensity was compared with a measurement."}, "notes": ["By symmetry, the optical modes are 7Ag + 8B1g + 5B2g + 4B3g, seen in Raman spectra alone; 4B1u + 7B2u + 6B3u, seen in infrared spectra alone; and 4Au, seen in neither.", "Only a few kinds of bond are examined in naming a mode's motion, so it may also stretch others.", "The lines are at their harmonic, transverse frequencies. Stability away from Γ wasn't calculated. Intensities are areas, averaged over directions and for a mole of the formula as it's written. A relative one has the largest as 100, and is null where symmetry forbids the line. Brackets give the direction of the field that is absorbed. Only the main shares of the kinetic energy are given.", "The values leave out spin–orbit coupling.", "The remaining notes are on the crystal's structure and ground state.", "The gap in r²SCAN is typically 20 to 30% too narrow, by our tests.", "With spin–orbit coupling a gap in r²SCAN is usually too narrow, so it needn't be nearer the real one than the gap without."], "caution": "Some of these results are doubtful; see the notes after them.", "structure": {"cell": {"a": 6.81, "b": 6.78, "c": 7.526}, "sites": [["Tl", "4c", 0.2083, 0.25, 0], ["C", "4d", 0.2382, 0.7193, 0.25], ["N", "4d", 0.118, 0.5937, 0.25], ["S", "4d", 0.4032, 0.8936, 0.25]], "relaxed_in": "r²SCAN", "starting_structure": "a calculated one from the Materials Cloud three-dimensional crystals database, as copied in the data set Massive Atomic Diversity"}, "values": {"infrared_active_lines": 17, "strongest_line_cm-1": 2054, "its_intensity_km_per_mol": 960, "total_intensity_km_per_mol": 2162, "highest_polar_longitudinal_frequency_cm-1": 2081, "lines": [{"frequency_cm-1": 24, "symmetry": "B2g", "relative_intensity": null, "raman_active": true, "kinetic_energy": "Tl 100%"}, {"frequency_cm-1": 24, "symmetry": "B1u (∥ c)", "relative_intensity": 0, "raman_active": false, "kinetic_energy": "Tl 100%"}, {"frequency_cm-1": 27, "symmetry": "Au", "relative_intensity": null, "raman_active": false, "kinetic_energy": "Tl 99%"}, {"frequency_cm-1": 31, "symmetry": "B2g", "relative_intensity": null, "raman_active": true, "kinetic_energy": "Tl 97%"}, {"frequency_cm-1": 32, "symmetry": "B3g", "relative_intensity": null, "raman_active": true, "kinetic_energy": "Tl 97%"}, {"frequency_cm-1": 40, "symmetry": "B1g", "relative_intensity": null, "raman_active": true, "kinetic_energy": "Tl 95%"}, {"frequency_cm-1": 41, "symmetry": "Ag", "relative_intensity": null, "raman_active": true, "kinetic_energy": "Tl 99%"}, {"frequency_cm-1": 45, "symmetry": "B1g", "relative_intensity": null, "raman_active": true, "kinetic_energy": "Tl 88%"}, {"frequency_cm-1": 50, "symmetry": "B1u (∥ c)", "relative_intensity": 9, "raman_active": false, "kinetic_energy": "N 36%, S 23%, Tl 21%", "motion": "shifts SCN groups"}, {"frequency_cm-1": 60, "symmetry": "B2u (∥ b)", "relative_intensity": 10, "raman_active": false, "kinetic_energy": "N 30%, S 30%, Tl 22%", "motion": "shifts SCN groups"}, {"frequency_cm-1": 63, "symmetry": "B2g", "relative_intensity": null, "raman_active": true, "kinetic_energy": "N 62%, S 31%", "motion": "turns SCN groups"}, {"frequency_cm-1": 67, "symmetry": "B2u (∥ b)", "relative_intensity": 0, "raman_active": false, "kinetic_energy": "Tl 98%"}, {"frequency_cm-1": 68, "symmetry": "B3u (∥ a)", "relative_intensity": 10, "raman_active": false, "kinetic_energy": "S 35%, N 25%, Tl 22%", "motion": "shifts SCN groups"}, {"frequency_cm-1": 74, "symmetry": "B3g", "relative_intensity": null, "raman_active": true, "kinetic_energy": "S 63%, N 33%", "motion": "turns SCN groups"}, {"frequency_cm-1": 79, "symmetry": "Ag", "relative_intensity": null, "raman_active": true, "kinetic_energy": "S 51%, N 27%, C 21%", "motion": "shifts SCN groups"}, {"frequency_cm-1": 81, "symmetry": "B1g", "relative_intensity": null, "raman_active": true, "kinetic_energy": "N 43%, S 33%, C 20%", "motion": "shifts SCN groups"}, {"frequency_cm-1": 82, "symmetry": "B2g", "relative_intensity": null, "raman_active": true, "kinetic_energy": "S 62%, C 18%, N 17%", "motion": "shifts SCN groups"}, {"frequency_cm-1": 84, "symmetry": "Au", "relative_intensity": null, "raman_active": false, "kinetic_energy": "N 60%, C 27%", "motion": "shifts SCN groups"}, {"frequency_cm-1": 86, "symmetry": "B1g", "relative_intensity": null, "raman_active": true, "kinetic_energy": "S 48%, N 34%", "motion": "turns SCN groups"}, {"frequency_cm-1": 89, "symmetry": "B1u (∥ c)", "relative_intensity": 0, "raman_active": false, "kinetic_energy": "S 59%, N 38%", "motion": "turns SCN groups"}, {"frequency_cm-1": 97, "symmetry": "Au", "relative_intensity": null, "raman_active": false, "kinetic_energy": "S 81%, N 18%", "motion": "turns SCN groups"}, {"frequency_cm-1": 116, "symmetry": "B2u (∥ b)", "relative_intensity": 1, "raman_active": false, "kinetic_energy": "S 60%, N 20%, C 18%", "motion": "shifts SCN groups"}, {"frequency_cm-1": 119, "symmetry": "B3u (∥ a)", "relative_intensity": 1, "raman_active": false, "kinetic_energy": "S 57%, N 23%, C 20%", "motion": "shifts SCN groups"}, {"frequency_cm-1": 120, "symmetry": "B3g", "relative_intensity": null, "raman_active": true, "kinetic_energy": "N 46%, S 29%, C 25%", "motion": "shifts SCN groups"}, {"frequency_cm-1": 121, "symmetry": "B1g", "relative_intensity": null, "raman_active": true, "kinetic_energy": "S 62%, N 19%, C 18%", "motion": "shifts SCN groups"}, {"frequency_cm-1": 123, "symmetry": "Ag", "relative_intensity": null, "raman_active": true, "kinetic_energy": "S 53%, N 26%, C 21%", "motion": "shifts SCN groups"}, {"frequency_cm-1": 131, "symmetry": "B2u (∥ b)", "relative_intensity": 0, "raman_active": false, "kinetic_energy": "N 49%, S 46%", "motion": "turns SCN groups"}, {"frequency_cm-1": 134, "symmetry": "Ag", "relative_intensity": null, "raman_active": true, "kinetic_energy": "N 52%, S 45%", "motion": "turns SCN groups"}, {"frequency_cm-1": 163, "symmetry": "B3u (∥ a)", "relative_intensity": 1, "raman_active": false, "kinetic_energy": "N 48%, S 47%", "motion": "turns SCN groups"}, {"frequency_cm-1": 477, "symmetry": "B1u (∥ c)", "relative_intensity": 0, "raman_active": false, "kinetic_energy": "C 74%, N 21%", "motion": "bends SCN groups"}, {"frequency_cm-1": 481, "symmetry": "B2g", "relative_intensity": null, "raman_active": true, "kinetic_energy": "C 74%, N 20%", "motion": "bends SCN groups"}, {"frequency_cm-1": 482, "symmetry": "B3g", "relative_intensity": null, "raman_active": true, "kinetic_energy": "C 74%, N 21%", "motion": "bends SCN groups"}, {"frequency_cm-1": 484, "symmetry": "Au", "relative_intensity": null, "raman_active": false, "kinetic_energy": "C 73%, N 21%", "motion": "bends SCN groups"}, {"frequency_cm-1": 486, "symmetry": "B1g", "relative_intensity": null, "raman_active": true, "kinetic_energy": "C 75%, N 20%", "motion": "bends SCN groups"}, {"frequency_cm-1": 488, "symmetry": "B2u (∥ b)", "relative_intensity": 0, "raman_active": false, "kinetic_energy": "C 75%, N 19%", "motion": "bends SCN groups"}, {"frequency_cm-1": 488, "symmetry": "Ag", "relative_intensity": null, "raman_active": true, "kinetic_energy": "C 75%, N 19%", "motion": "bends SCN groups"}, {"frequency_cm-1": 489, "symmetry": "B3u (∥ a)", "relative_intensity": 0, "raman_active": false, "kinetic_energy": "C 73%, N 23%", "motion": "bends SCN groups"}, {"frequency_cm-1": 784, "symmetry": "B2u (∥ b)", "relative_intensity": 2, "raman_active": false, "kinetic_energy": "S 43%, N 38%, C 19%", "motion": "stretches C–S"}, {"frequency_cm-1": 784, "symmetry": "Ag", "relative_intensity": null, "raman_active": true, "kinetic_energy": "S 43%, N 38%, C 19%", "motion": "stretches C–S"}, {"frequency_cm-1": 785, "symmetry": "B3u (∥ a)", "relative_intensity": 2, "raman_active": false, "kinetic_energy": "S 43%, N 38%, C 19%", "motion": "stretches C–S"}, {"frequency_cm-1": 785, "symmetry": "B1g", "relative_intensity": null, "raman_active": true, "kinetic_energy": "S 43%, N 38%, C 19%", "motion": "stretches C–S"}, {"frequency_cm-1": 2053, "symmetry": "Ag", "relative_intensity": null, "raman_active": true, "kinetic_energy": "C 61%, N 39%", "motion": "stretches C–N"}, {"frequency_cm-1": 2054, "symmetry": "B2u (∥ b)", "relative_intensity": 100, "raman_active": false, "kinetic_energy": "C 61%, N 39%", "motion": "stretches C–N"}, {"frequency_cm-1": 2055, "symmetry": "B1g", "relative_intensity": null, "raman_active": true, "kinetic_energy": "C 61%, N 38%", "motion": "stretches C–N"}, {"frequency_cm-1": 2055, "symmetry": "B3u (∥ a)", "relative_intensity": 87, "raman_active": false, "kinetic_energy": "C 61%, N 38%", "motion": "stretches C–N"}]}, "ground_state": {"method": "r²SCAN", "program": "dft", "energy_above_hull_meV_per_atom": 165, "magnetic_order": "none"}, "notes_on_the_results": {"notes": ["The second strongest line, at 2055 cm⁻¹, is 87% as strong as the strongest, so a small error could make them change places.", "The Born charges, as means over directions and each element's atoms, are 1.97 for Tl, 0.95 for C, −1.72 for N and −1.20 for S. A line's dipole needn't follow from the mean Born charges, since their principal values run from −0.52 to 3.72 for C, from −2.99 to −0.90 for N and from −1.92 to −0.63 for S."]}, "run_times": {"this_property": ["r²SCAN DFPT Γ-point phonons, permittivity and Born charges with their ground state (16 atoms, 48 k-points, further k-points of its own for the field's response): 35 s on 16 vCPUs (AMD EPYC)."]}}